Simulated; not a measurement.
{"formula": "Cs2NpS2Cl2", "space_group": "I4/mmm", "property": "electric field gradients and quadrupole couplings", "method": {"name": "r²SCAN+rVV10", "program": "dft", "known_error": "In our tests on 74 crystals, none a known magnet or with a U, 83 quadrupole couplings lay typically 10% from the measured ones, but small ones can be far off, and in four salts with nearly degenerate d orbitals Fe's Mössbauer splittings were mostly 1.6 to 3 times too large."}, "notes": ["The gradients are for atoms at rest. Vzz is the tensor's principal value of largest size. A coupling is the size of eQVzz/h, for the isotope's tabulated quadrupole moment Q (Stone, IAEA, INDC(NDS)-0833, 2021).", "Spin–orbit coupling is left out, which can move the gradients at and beside Np. In our tests it moved some heavy elements' by next to nothing, and Bi's in Bi₂Se₃ by over half.", "The remaining notes are on the crystal's structure and ground state.", "A partly filled 5f shell has several states in r²SCAN, and a calculation can end in one that is up to 0.1 eV per atom above the lowest, with another gap and another ranking of the magnetic orders.", "The ground state's moments on neptunium are the spins alone, without the orbital moments that spin–orbit coupling brings. The real moments on neptunium, and their order, may be quite different, or they may vanish.", "r²SCAN puts the filled 5f levels of neptunium too high and the empty ones too low, so the real gap may be much wider than r²SCAN's.", "r²SCAN+rVV10 can choose the wrong magnetic order, or give one to a crystal that really has none."], "caution": "The crystal's structure or ground state is in some doubt; see the notes after the results.", "structure": {"cell": {"a": 5.261, "c": 17.358}, "sites": [["Cs", "4e", 0, 0, 0.358], ["Np", "2a", 0, 0, 0], ["S", "4c", 0, 0.5, 0], ["Cl", "4e", 0, 0, 0.1574]], "relaxed_in": "r²SCAN+rVV10", "starting_structure": "a calculated one from the Alexandria database"}, "values": {"sites": {"Cs": {"Vzz_1e21_V_per_m2": -2.88, "asymmetry": 0.01, "isotope": "133Cs", "quadrupole_coupling_size_MHz": 0.239, "highest_NQR_line_MHz": 0.051}, "Np": {"Vzz_1e21_V_per_m2": null}, "S": {"Vzz_1e21_V_per_m2": 1.27, "asymmetry": 0.16, "isotope": "33S", "quadrupole_coupling_size_MHz": 2.12, "highest_NQR_line_MHz": 1.07}, "Cl": {"Vzz_1e21_V_per_m2": 3.55, "asymmetry": 0.01, "Vzz_axis": "along c (towards a neighbouring Np)", "isotope": "35Cl", "quadrupole_coupling_size_MHz": 7.02, "highest_NQR_line_MHz": 3.51}}}, "ground_state": {"method": "r²SCAN+rVV10", "program": "dft", "energy_above_hull_meV_per_atom": 53, "magnetic_order": "antiferromagnetic", "kind_of_order_is_decided_in_this_method": false}, "notes_on_the_results": {"notes": ["In 10²¹ V/m², Vzz comes out as +16.6 (asymmetry 0.10) at Np. That isn't given as a value, since the f shell may be partly filled, and this calculation can't be relied on for which of its orbitals are filled.", "By Löwdin's projections, Cl's p orbital along the axis of Vzz holds 1.74 electrons, and the two across it 1.83 each on average. These counts move charge from anions to cations, so they compare only between sites with like neighbours, and to about 0.03 electron. In our tests an imbalance of under 0.2 electron followed the gradient poorly.", "The gradients are those of the magnetic state, whose order, uneven filling of the orbitals or slight distortion can give a site a gradient or an asymmetry that the structure's symmetry forbids. Where it makes a site's atoms differ, the largest is given. Vzz runs from +0.79 to +1.27 at S. An NQR line leaves out the hyperfine field of that order, which would split it.", "The remaining notes are on the crystal's structure and ground state.", "The magnetic order is undecided, since the states that were compared may fill their orbitals differently."]}, "run_times": {"this_property": ["r²SCAN+rVV10 single point with electric field gradients (14 atoms, 96 k-points, spin-polarised): 81 s on 16 vCPUs (Intel Xeon).", "r²SCAN+rVV10 single point (14 atoms, 96 k-points, spin-polarised): 91 s on 16 vCPUs (Intel Xeon).", "Together these used 46 vCPU-minutes."]}}